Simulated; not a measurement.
{"formula": "SrPuO5", "space_group": "C2/c", "property": "effective masses", "method": {"name": "r²SCAN without spin–orbit coupling or phonons, as the bare bands' conductivity masses, averaged over each edge's carriers at 300 K", "program": "The DFT code and BoltzTraP2 26.3.1", "known_error": "We have no test on magnets or on bands as narrow as its electrons', whose masses depend strongly on the functional, and whose real carriers often hop as small polarons."}, "notes": ["A carrier's mass is the harmonic mean over directions.", "The distance to the next band is the least at one k-point, among the states within 0.1 eV of the edge.", "A density-of-states mass is that of one band with both spins which would hold as many carriers.", "The moments are held in their order, which a real crystal may have lost at 300 K. Another order, even of nearly the same energy, can halve or double a heavy mass.", "Values are capped at 50 mₑ. A heavier mass is only rough, and the interpolation's noise can make it far too light.", "In reality an actinide's 5f bands are much changed by spin–orbit coupling and by correlation, which are left out, so the figures for any edge that is made of them are only a rough guide.", "Coordinates of k are in the reciprocal axes of the conventional cell.", "The remaining notes are on the crystal's structure and ground state.", "The ground state's two gaps alone don't show whether spin–orbit coupling has inverted the bands.", "With spin–orbit coupling a gap in r²SCAN is usually too narrow, unless the bands are inverted, so it needn't be nearer the real one than the gap without.", "r²SCAN can choose the wrong magnetic order, or give one to a crystal that really has none."], "caution": "Some of these results are doubtful; see the notes after them.", "structure": {"cell": {"a": 9.599, "b": 6.675, "c": 8.342, "beta": 115.71}, "sites": [["Sr", "4e", 0, 0.4539, 0.25], ["Pu", "4a", 0, 0, 0], ["O", "4e", 0, 0.0798, 0.25], ["O", "8f", 0.0015, 0.2816, 0.9691], ["O", "8f", 0.211, 0.0078, 0.6053]], "relaxed_in": "r²SCAN", "starting_structure": "a calculated one from the Alexandria database"}, "values": {"electron_mass_mₑ": 23, "electron_masses_by_direction_mₑ": {"along c": 8.4, "along b": "over 50", "normal to the bc plane": "over 50"}, "electron_density_of_states_mass_mₑ": 14, "effective_density_of_conduction_states_at_300_K_per_cm3": 1.3e+21, "conduction_bottom_at": "near k = (0, 0.52, 0)", "distance_to_the_next_conduction_band_of_its_spin_eV": 0.0, "distance_to_the_conduction_bottom_of_the_other_spin_eV": 0.25, "hole_mass_mₑ": 1.7, "hole_masses_by_direction_mₑ": {"along c": 0.85, "along b": 2.2, "normal to the bc plane": 11}, "hole_density_of_states_mass_mₑ": 1.6, "effective_density_of_valence_states_at_300_K_per_cm3": 5.2e+19, "valence_top_at": "Γ", "distance_to_the_next_valence_band_of_its_spin_eV": 0.09, "distance_to_the_valence_top_of_the_other_spin_eV": 0.1}, "ground_state": {"method": "r²SCAN", "program": "dft", "energy_above_hull_meV_per_atom": 200, "magnetic_order": "ferrimagnetic"}, "notes_on_the_results": {"notes": ["Spin–orbit coupling, which is left out, takes much of r²SCAN's gap, so the real masses may be far from these, and even several times lighter.", "Electrons, whose edge lies at a point near k = (0, 0.52, 0): 8.39 mₑ along c, 130 along b and 190 normal to the bc plane, with a harmonic mean of 22.7. Their density-of-states mass, that of one band with both spins which would hold as many carriers as all their valleys do, is 14.0 mₑ. At the edge's own wavevector, the next band of its spin lies 0.12 eV higher. Among the states within 0.1 eV of the edge, that vertical distance falls to zero. The other spin's edge lies about 0.25 eV higher.", "HSE06 puts the conduction bottom at Γ, so the electrons' masses may differ from these.", "The gap of these bands, 0.59 eV, is well under HSE06's, 2.32, so their edges may be other states than the real ones, or have other shapes.", "The remaining notes are on the crystal's structure and ground state.", "Where a spin is spread over several atoms, as here, the gap in r²SCAN was typically about half of HSE06's in our tests."]}, "run_times": {"this_property": ["r²SCAN single point with band energies, 6 runs (14 atoms, 180 k-points, spin-polarised): from 56 s (bands at 1 k-point) to 2.7 min (bands at 320 k-points) on 16 vCPUs (Intel Xeon), summing to 11 min.", "BoltzTraP2, band interpolation and Boltzmann transport (14 atoms, 13 bands, 595 irreducible k-points): 13 s on 4 vCPUs (AMD EPYC).", "Together these used 3.0 vCPU-hours."]}}